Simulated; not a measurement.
{"formula": "Ca3Mn5Cl16", "space_group": "Cm", "property": "electric field gradients and quadrupole couplings", "method": {"name": "r²SCAN+U+rVV10 (U = 1.7 eV on Mn)", "program": "dft", "known_error": "In our tests on 74 crystals, none a known magnet or with a U, 83 quadrupole couplings lay typically 10% from the measured ones, but small ones can be far off, and in four salts with nearly degenerate d orbitals Fe's Mössbauer splittings were mostly 1.6 to 3 times too large."}, "notes": ["The gradients are for atoms at rest. Vzz is the tensor's principal value of largest size. A coupling is the size of eQVzz/h, for the isotope's tabulated quadrupole moment Q (Stone, IAEA, INDC(NDS)-0833, 2021). A site's number counts its element's sites in the structure's order.", "The gradients are those of the magnetic state, whose order, uneven filling of the orbitals or slight distortion can give a site a gradient or an asymmetry that the structure's symmetry forbids. Where it makes a site's atoms differ, the largest is given. An NQR line leaves out the hyperfine field of that order, which would split it.", "The remaining notes are on the crystal's structure and ground state.", "In our tests on five chlorides and bromides, the gap in r²SCAN with a U was up to 1.5 eV too narrow.", "r²SCAN+U+rVV10 can choose the wrong magnetic order, or give one to a crystal that really has none."], "caution": "Some of these results are doubtful; see the notes after them.", "structure": {"cell": {"a": 13.286, "b": 7.657, "c": 11.695, "beta": 91.01}, "sites": [["Ca", "2a", 0, 0, 0], ["Ca", "4b", 0.0837, 0.2514, 0.4994], ["Mn", "2a", 0.337, 0, 0.5021], ["Mn", "2a", 0.4986, 0, 0.7699], ["Mn", "2a", 0.8299, 0, 0.2636], ["Mn", "4b", 0.2524, 0.2525, 0.9993], ["Cl", "2a", 0.1789, 0, 0.1142], ["Cl", "2a", 0.1793, 0, 0.6199], ["Cl", "2a", 0.3357, 0, 0.8866], ["Cl", "2a", 0.4887, 0, 0.3748], ["Cl", "2a", 0.6544, 0, 0.6407], ["Cl", "2a", 0.6801, 0, 0.127], ["Cl", "2a", 0.8237, 0, 0.8793], ["Cl", "2a", 0.9967, 0, 0.3704], ["Cl", "4b", 0.0889, 0.258, 0.8805], ["Cl", "4b", 0.258, 0.2506, 0.3819], ["Cl", "4b", 0.4038, 0.2643, 0.1323], ["Cl", "4b", 0.4189, 0.2263, 0.6356]], "relaxed_in": "r²SCAN+U+rVV10 (U = 1.7 eV on Mn)", "starting_structure": "a calculated one from the Alexandria database"}, "values": {"sites": {"Ca1": {"Vzz_1e21_V_per_m2": -1.05, "asymmetry": 0.97, "isotope": "43Ca", "quadrupole_coupling_size_MHz": 1.04, "highest_NQR_line_MHz": 0.2}, "Ca2": {"Vzz_1e21_V_per_m2": 0.98, "asymmetry": 0.27, "isotope": "43Ca", "quadrupole_coupling_size_MHz": 0.968, "highest_NQR_line_MHz": 0.206}, "Mn1": {"Vzz_1e21_V_per_m2": -1.14, "asymmetry": 0.21, "isotope": "55Mn", "quadrupole_coupling_size_MHz": 9.13, "highest_NQR_line_MHz": 2.71}, "Mn2": {"Vzz_1e21_V_per_m2": -0.59, "asymmetry": 0.88, "isotope": "55Mn", "quadrupole_coupling_size_MHz": 4.73, "highest_NQR_line_MHz": 1.27}, "Mn3": {"Vzz_1e21_V_per_m2": -0.73, "asymmetry": 0.95, "isotope": "55Mn", "quadrupole_coupling_size_MHz": 5.86, "highest_NQR_line_MHz": 1.56}, "Mn4": {"Vzz_1e21_V_per_m2": 1.52, "asymmetry": 0.07, "isotope": "55Mn", "quadrupole_coupling_size_MHz": 12.2, "highest_NQR_line_MHz": 3.65}, "Cl1": {"Vzz_1e21_V_per_m2": 4.05, "asymmetry": 0.92, "Vzz_axis": "along b", "isotope": "35Cl", "quadrupole_coupling_size_MHz": 8.0, "highest_NQR_line_MHz": 4.53}, "Cl2": {"Vzz_1e21_V_per_m2": 3.99, "asymmetry": 0.12, "Vzz_axis": "towards a neighbouring Mn", "isotope": "35Cl", "quadrupole_coupling_size_MHz": 7.87, "highest_NQR_line_MHz": 3.95}, "Cl3": {"Vzz_1e21_V_per_m2": -9.54, "asymmetry": 0.41, "Vzz_axis": "at 87° to its shortest bond (to Mn)", "isotope": "35Cl", "quadrupole_coupling_size_MHz": 18.9, "highest_NQR_line_MHz": 9.69}, "Cl4": {"Vzz_1e21_V_per_m2": 4.01, "asymmetry": 0.07, "Vzz_axis": "towards a neighbouring Mn", "isotope": "35Cl", "quadrupole_coupling_size_MHz": 7.92, "highest_NQR_line_MHz": 3.96}, "Cl5": {"Vzz_1e21_V_per_m2": 3.25, "asymmetry": 0.01, "Vzz_axis": "towards a neighbouring Mn", "isotope": "35Cl", "quadrupole_coupling_size_MHz": 6.43, "highest_NQR_line_MHz": 3.21}, "Cl6": {"Vzz_1e21_V_per_m2": -2.77, "asymmetry": 0.05, "Vzz_axis": "at 59° to its shortest bond (to Mn)", "isotope": "35Cl", "quadrupole_coupling_size_MHz": 5.48, "highest_NQR_line_MHz": 2.74}, "Cl7": {"Vzz_1e21_V_per_m2": 4.12, "asymmetry": 0.98, "isotope": "35Cl", "quadrupole_coupling_size_MHz": 8.13, "highest_NQR_line_MHz": 4.68}, "Cl8": {"Vzz_1e21_V_per_m2": 6.62, "asymmetry": 0.51, "Vzz_axis": "towards a neighbouring Mn", "isotope": "35Cl", "quadrupole_coupling_size_MHz": 13.1, "highest_NQR_line_MHz": 6.82}, "Cl9": {"Vzz_1e21_V_per_m2": 7.94, "asymmetry": 0.81, "Vzz_axis": "at 20° to its shortest bond (to Mn)", "isotope": "35Cl", "quadrupole_coupling_size_MHz": 15.7, "highest_NQR_line_MHz": 8.65}, "Cl10": {"Vzz_1e21_V_per_m2": 8.08, "asymmetry": 0.86, "Vzz_axis": "at 18° to its shortest bond (to Mn)", "isotope": "35Cl", "quadrupole_coupling_size_MHz": 16.0, "highest_NQR_line_MHz": 8.9}, "Cl11": {"Vzz_1e21_V_per_m2": -3.48, "asymmetry": 0.72, "Vzz_axis": "at 83° to its shortest bond (to Mn)", "isotope": "35Cl", "quadrupole_coupling_size_MHz": 6.88, "highest_NQR_line_MHz": 3.72}, "Cl12": {"Vzz_1e21_V_per_m2": -3.45, "asymmetry": 0.8, "Vzz_axis": "at 79° to its shortest bond (to Mn)", "isotope": "35Cl", "quadrupole_coupling_size_MHz": 6.82, "highest_NQR_line_MHz": 3.76}}}, "ground_state": {"method": "r²SCAN+U+rVV10", "program": "dft", "energy_above_hull_meV_per_atom": 29, "magnetic_order": "ferrimagnetic"}, "notes_on_the_results": {"notes": ["By Löwdin's projections, Cl10's p orbital along the axis of Vzz holds 1.82 electrons, and the two across it 1.90 each on average; Cl3's p orbital along the axis of Vzz holds 1.96 electrons, and the two across it 1.85 each on average; Cl9's p orbital along the axis of Vzz holds 1.82 electrons, and the two across it 1.90 each on average. These counts move charge from anions to cations, so they compare only between sites with like neighbours, and to about 0.03 electron. In our tests an imbalance of under 0.2 electron followed the gradient poorly.", "Where the asymmetry is near 1, Vzz's sign and axis say little."]}, "run_times": {"this_property": ["r²SCAN+U+rVV10 single point with electric field gradients (24 atoms, 96 k-points, spin-polarised): 2.9 min on 16 vCPUs (Intel Xeon).", "r²SCAN+U+rVV10 single point (24 atoms, 96 k-points, spin-polarised): 4.3 min on 16 vCPUs (Intel Xeon).", "Together these used 1.9 vCPU-hours."]}}